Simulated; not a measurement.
{"formula": "Bi2OS2", "space_group": "P4/nmm", "property": "refractive index and optical absorption", "method": {"name": "r²SCAN with spin–orbit coupling, by independent particles, with the shift that would give HSE06's gap without the coupling, and without excitons, local fields or phonons", "program": "dft", "known_error": "In our tests it missed 15 measured gaps of compounds of Tl, Pb or Bi by 0.4 eV on average, mostly too low, and eight refractive indices were 4% too high."}, "notes": ["Each transition is smeared by 0.1 eV, which limits how well an onset is placed.", "Local fields would lower the index and the absorption most for light polarised perpendicular to its layers. In our tests on four layered semiconductors, that index less the one within the layers was 0.2 to 0.6 too high, so a large birefringence may be half the real one, and a small one many times too small or of the wrong sign.", "The remaining notes are on the crystal's structure and ground state.", "The ground state's two gaps alone don't show whether spin–orbit coupling has inverted the bands.", "Without spin–orbit coupling, the gap in r²SCAN+rVV10 of a compound of Pb, Bi or Po can be far wider than the real one, as it is in PbTe and Bi₂Te₃.", "With spin–orbit coupling a gap in r²SCAN+rVV10 is usually too narrow, unless the bands are inverted, so it needn't be nearer the real one than the gap without."], "structure": {"origin_choice": 2, "cell": {"a": 3.948, "c": 13.913}, "sites": [["Bi", "2c", 0.25, 0.25, 0.0898], ["Bi", "2c", 0.25, 0.25, 0.6331], ["O", "2a", 0.75, 0.25, 0], ["S", "2c", 0.25, 0.25, 0.3924], ["S", "2c", 0.25, 0.25, 0.8129]], "relaxed_in": "r²SCAN+rVV10", "starting_structure": "a calculated one from the Materials Project"}, "values": {"refractive_index_at_long_wavelengths": 4.12, "electronic_permittivity": 17.0, "refractive_index_at_589_nm": 4.25, "refractive_index_at_589_nm_by_polarisation": {"across c": 4.66, "along c": 3.46}, "birefringence_at_long_wavelengths": 1.439, "birefringence_at_589_nm": 1.204, "abbe_number": null, "onset_of_direct_absorption_at_1_per_μm_eV": 0.69, "onset_above_band_gap_eV": 0.0, "onset_of_direct_absorption_at_10_per_μm_eV": 1.18, "direct_absorption_at_589_nm_per_μm": 50, "efficiency_of_an_ideal_solar_cell_0.5_μm_thick_by_direct_absorption_percent": 23.1}, "ground_state": {"method": "r²SCAN+rVV10", "program": "dft", "energy_above_hull_meV_per_atom": 0, "magnetic_order": "none"}, "notes_on_the_results": {"notes": ["Every transition is moved up by 0.18 eV, which without the coupling would make the least direct gap 1.28 eV, as in HSE06. The coupling narrows r²SCAN's least direct gap by 0.60 eV, to 0.50 eV, which the shift makes 0.69 eV. It narrows r²SCAN's band gap by 0.60 eV, and the same change turns the 1.28 eV in HSE06 into 0.69 eV.", "Some polarisation reaches 1 per μm at 0.69 eV, and at 1.37 eV all of them do, a spread of 0.68 eV. By axis, it is first reached at 0.69 eV across c and 1.37 eV along c.", "Up to 8 eV, the mean ε₂, smoothed, has peaks of 6.7 at 1.2 eV, 18 at 2.1 eV, 13 at 3.1 eV and 10 at 4.2 eV.", "Light of 589 nm lies above the direct gap, so the index there is the real part of a complex one, which we haven't tested and which can change fast with the wavelength. The mean index doesn't rise from 656 nm to 486, where it is 4.64 and 3.06, so it has no Abbe number.", "Sunlight (AM1.5G) offers 61.0 mA/cm² above the band gap of 0.69 eV, of which a film 500 nm thick on a mirror, with no reflection at its front, absorbs 60.9. With only the radiative loss of a perfect absorber with that gap, a film's efficiency would be 23.1%.", "Without the coupling, by the same functional and shift, absorption would reach 1 per μm at 1.28 eV, which is at its band gap of 1.28 eV; the spread between polarisations would be 0.51 eV; at 589 nm the absorption would be 29 per μm and the index 4.73; a film's efficiency would be 32.2%."]}, "run_times": {"this_property": ["r²SCAN single point, 2 runs (10 atoms): 5 s (50 k-points) and 6 s (196 k-points) on 4 vCPUs.", "r²SCAN single point with band energies, 6 runs (10 atoms, 50 k-points): from 5 s (bands at 7 k-points) to 9 s (bands at 10 k-points) on 4 vCPUs, summing to 46 s.", "HSE06 single point with band energies (10 atoms, 98 k-points, bands at 2 k-points): 62 s on 16 vCPUs (Intel Xeon).", "r²SCAN+SOC single point with band energies (10 atoms, 50 k-points, with a search for the band edges): 4.3 min on 16 vCPUs (Intel Xeon).", "r²SCAN+SOC ground state and band symmetries (10 atoms, 72 k-points): 36 s on 16 vCPUs (Intel Xeon).", "r²SCAN+SOC single point with independent-particle optics (10 atoms, 363 k-points, 2,904-point k-mesh for the optics, 84 empty bands): 8.9 min on 16 vCPUs (AMD EPYC).", "r²SCAN single point with independent-particle optics (10 atoms, 363 k-points, 2,904-point k-mesh for the optics, 42 empty bands): 51 s on 16 vCPUs (AMD EPYC).", "r²SCAN single point with independent-particle optics (10 atoms, 72 k-points, 42 empty bands): 2.1 min on 4 vCPUs (Intel Xeon).", "Together these used 4.4 vCPU-hours."]}}